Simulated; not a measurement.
{"formula": "Ca2NiIrN2", "space_group": "P4_2/mnm", "property": "Bader charges", "method": {"name": "r²SCAN, with Bader's analysis of the density", "program": "our DFT code", "known_error": "In our tests on over 100 crystals, our DFT code's and VASP's mean charges of an element differed by 0.01 e in the median, and by about 0.3 e at most, in perchlorates, where our DFT code's match a calculation with all the electrons."}, "notes": ["A Bader charge is not an oxidation state: in a salt it's usually smaller, and in an alloy it also counts how the atoms share the space.", "Our own script averages the atoms' charges, and gives any maximum of the density on a bond between two like atoms of a non-metal or metalloid to those atoms.", "Electrons between the atoms, as in an electride, count as an atom's unless the density has a maximum there.", "The values leave out spin–orbit coupling."], "values": {"mean_charges_e": {"Ca": 1.46, "Ni": 0.18, "Ir": -0.27, "N": -1.41}, "mean_basin_volumes_Å3": {"Ca": 12.5, "Ni": 16.7, "Ir": 25.9, "N": 12.9}}, "structure": {"cell": {"a": 5.11, "c": 7.164}, "sites": [["Ca", "4d", 0, 0.5, 0.25], ["Ni", "2a", 0, 0, 0], ["Ir", "2b", 0, 0, 0.5], ["N", "4f", 0.2416, 0.2416, 0]], "relaxed_in": "r²SCAN", "starting_structure": "a calculated one, made by putting other elements into a structure from the Materials Project or the Crystallography Open Database and relaxing it with the learned potential PET-OMat"}, "ground_state": {"method": "r²SCAN", "program": "our DFT code", "energy_above_hull_meV_per_atom": 0, "magnetic_order": "none"}, "run_times": {"this_property": ["Our DFT code, r²SCAN single point with Bader charges (12 atoms, 490 k-points): 33 s on 4 vCPUs (AMD EPYC)."]}}